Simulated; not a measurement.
{"step": "CH2CHC* + O* → CHCHC* + OH*", "face": "Pt(111)", "about": "Part of a network of reactions for the thermal atomic layer deposition of Pt on itself. The slab was cut from the crystal at rev-vdW-DF2's lattice (a = 3.954 Å), and is 6.8 Å thick, with its lowest 50% of atoms held. In rev-vdW-DF2's tests of this slab with Cl, CO and an adatom, a finer k-mesh than the energies' moved an energy of adsorption by up to 0.02 eV (1.5%), a wider cell (where the site was the same) by 0.03 eV (1.7%), and more held layers by 0.04 eV (2.7%), where the percentages are of those energies' mean size.", "method": "Plane-wave PAW DFT in our DFT code. rev-vdW-DF2 made the structures and vibrations, from starts that learned potentials proposed, and r²SCAN+rVV10, optB88-vdW and RPBE are single points on those structures. optB88-vdW is close kin to rev-vdW-DF2, so their agreement shows little, and RPBE has no dispersion, so it binds large fragments too weakly. A star marks what is adsorbed. Each fragment is alone in its cell on a clean face, where a film that grows is crowded and rough. Energies are electronic, with no zero-point energy unless they say so. The slab is Pt76, with its lowest 38 atoms held, in a cell of 1.29 nm² by 22.5 Å, with a dipole correction. Its k-mesh is 2×2 shifted for structures and 3×3 shifted for energies, which are extrapolated from a Gaussian smearing of 0.2 eV. Each energy had a search for lower electronic states. rev-vdW-DF2's also tested for a magnet, and the other methods have spin only where it found one. Wavenumbers are with the slab held still, so by the reduced mass the stretch of a bond to one of its atoms is too low, by up to about half where that atom is much the lighter. Reactants and products are each at their lowest found, and apart, from runs that aren't among those timed here. Atoms count as bonded within 1.22 times the sum of their covalent radii plus 0.1 Å, and hollows of different stacking aren't told apart.", "search": "The learned potential PET-MAD began 18 scans and 40 guesses with the bonds half made, and refined the lowest, which it also tried at 24 other places. Another learned potential climbed from 32 copies of the lowest tops. DFT tried 2 of the lowest paths, and a lower one may exist. Moves between sites and conformers are taken to be faster than the step. One calculator jumped between all these structures, which is the likely cause of any warning on its trajectory's energy.", "known_errors": ["Against 15 barriers of small molecules on Ru, Rh, Ir and NiAl, derived from measurements (three are those of functionals that match molecular beams, one of them RPBE), the mean absolute error was 0.41 eV (46% of the mean size) in rev-vdW-DF2, 0.50 (55%) in r²SCAN+rVV10, 0.35 (39%) in optB88-vdW and 0.16 (18%) in RPBE. On average rev-vdW-DF2 put the 7 from the gas 0.56 eV (77%) too low, the 5 splittings on the surface 0.29 eV (31%) too low and the 3 recombinations 0.28 eV (22%) too high. In rev-vdW-DF2, 29 differences between them of over 0.2 eV (0.87 on average) were 58% off, and 86% had the right sign. So rev-vdW-DF2 missed our pass mark (0.2 eV and 25%, with differences under 50% off and 85% right in sign). RPBE met it. Trends between faces are barely tested. No measured case had a halogen, a precursor or a large ligand, or was on Mo or a silicide.", "A random 162 steps were searched again on PET-MAD alone, about three times as hard and from another seed. In rev-vdW-DF2 its top was over 0.1 eV lower (about 14% of a typical barrier) in 24, and that much higher in 11. Only 10 of the lower ones were converged saddles that lead to the products, and those were at most 0.5 eV lower.", "As a test of the program alone, VASP made r²SCAN+rVV10 single points on the same structures for 1099 steps of smaller fragments without spin. Its barriers differed from our DFT code's by a mean 0.004 eV (0.6% of their mean size), and by at most 0.03."], "outcome": "The top is a saddle that was converged on DFT's forces, with a negative curvature along its mode. DFT relaxations from its two sides gave the structures before and after it. Those could stop at 0.05 eV/Å, so either may be a shelf and no true minimum.", "top_above_the_reactants_eV": {"rev-vdW-DF2": 1.36, "r²SCAN+rVV10": 1.49, "optB88-vdW": 1.44, "RPBE": 1.43, "range": "0.13 eV, 9% of their mean size (0.13 eV without RPBE)"}, "reaction_energy_eV": {"rev-vdW-DF2": 0.4, "r²SCAN+rVV10": 0.38, "optB88-vdW": 0.46, "RPBE": 0.41, "range": "0.08 eV, 19% of their mean size (0.08 eV without RPBE)", "signs": "agree"}, "rates": {"about": "By transition-state theory, at kT/h over the highest in free energy of the top and the two sides, with no tunnelling, diffusion or count of equivalent paths. Where two fragments meet, a constant is per site, and is to be multiplied by both coverages. The adsorbate's atoms vibrate harmonically on a rigid slab, with imaginary modes and those under 50 cm⁻¹ raised to that, which understates the entropy of what is loosely bound.", "°C": [200, 300, 400], "forward": {"rev-vdW-DF2_zero_point_change_to_the_top_eV": -0.15, "rev-vdW-DF2_prefactor_over_the_top_at_300_°C_per_s": "7.7e+12", "log10_rate_constant_per_s": {"rev-vdW-DF2": [-0.1, 2.2, 3.8], "r²SCAN+rVV10": [-1.4, 1.1, 2.9], "optB88-vdW": [-0.8, 1.6, 3.3], "RPBE": [-0.8, 1.6, 3.3], "range": [1.3, 1.1, 0.9], "range_without_RPBE": [1.3, 1.1, 0.9]}}, "backward": {"rev-vdW-DF2_zero_point_change_to_the_top_eV": -0.13, "rev-vdW-DF2_prefactor_over_the_top_at_300_°C_per_s": "3.1e+12", "log10_rate_constant_per_s": {"rev-vdW-DF2": [3.6, 5.2, 6.3], "r²SCAN+rVV10": [2.1, 3.9, 5.2], "optB88-vdW": [3.5, 5.1, 6.2], "RPBE": [3.0, 4.7, 5.9], "range": [1.5, 1.3, 1.1], "range_without_RPBE": [1.5, 1.3, 1.1]}}}, "in_rev-vdW-DF2": {"apart": {"CH2CHC*": "C to 3 Pt; C to 1 Pt (×2)", "O*": "O to 3 Pt", "CHCHC*": "C to 3 Pt; C to 1 Pt; C to 2 Pt", "OH*": "O to 2 Pt"}, "along_the_path": {"before": {"eV_against_the_top_on_the_structures_mesh": -0.66, "parting_C4–H5_Å": 1.1, "forming_H5–O7_Å": 2.49, "bonded": "C to 3 Pt; C to 1 Pt (×2); O to 3 Pt"}, "top": {"eV_against_the_top_on_the_structures_mesh": 0.0, "parting_C4–H5_Å": 1.32, "forming_H5–O7_Å": 1.28, "bonded": "C to 3 Pt; C to 1 Pt (×2); O to 2 Pt"}, "after": {"eV_against_the_top_on_the_structures_mesh": -0.7, "parting_C4–H5_Å": 2.46, "forming_H5–O7_Å": 0.98, "bonded": "C to 3 Pt; C to 1 Pt; C to 2 Pt; O to 2 Pt"}}, "at_the_top": {"bonds_to_the_slab_Å": {"C1–Pt(s)": [1.97, 1.99, 2.08], "C2–Pt(s)": [2.21], "C4–Pt(s)": [2.08], "O7–Pt(s)": [2.02, 2.1]}, "own_bonds_Å": {"C1–C2": 1.44, "C2–H3": 1.1, "C2–C4": 1.46, "C4–H5": 1.32, "C4–H6": 1.1}, "bader_charge_e": -0.72, "bader_charges_e": {"C1": -0.24, "C2": -0.03, "H3": 0.08, "C4": -0.2, "H5": 0.37, "H6": 0.06, "O7": -0.76}, "work_function_eV": {"clean": 5.95, "with_it": 5.53}, "d_band_centre_of_the_bonded_atoms_when_clean_eV": -2.18, "largest_move_of_a_slab_atom_Å": 0.25, "wavenumbers_cm-1": "1335i 203 288 317 362 420 437 474 512 593 702 781 864 998 1076 1110 1139 1285 1349 3016 3035", "structure_Å": "C1 0.00 0.00 1.07; C2 -0.96 0.55 2.00; H3 -0.62 1.20 2.81; C4 -2.31 0.00 1.99; H5 -2.18 -1.32 1.92; H6 -2.97 0.39 2.77; O7 -1.72 -2.45 1.55; Pt(s) -0.45 -1.66 0.07; Pt(s) -0.97 1.51 0.00; Pt(s) 1.75 0.23 0.20; Pt(s) -3.19 -0.16 0.11; Pt(s) -2.81 -3.24 0.05"}}, "run_times": ["a search for a fragment's poses with the learned potential PET-MAD (82 atoms): 466 s on 16 vCPUs (AMD EPYC).", "a search for a step's saddles with the learned potential PET-MAD (83 atoms): 1,275 s on 16 vCPUs (AMD EPYC).", "rev-vdW-DF2 search for a saddle and its ends in our DFT code, with the learned potential PET-MAD choosing the steps (83 atoms): 1,883 s on 16 vCPUs (Intel Xeon).", "rev-vdW-DF2 relaxation of a slab in our DFT code (76 atoms): 85 s on 16 vCPUs (Intel Xeon).", "rev-vdW-DF2 single point on a slab in our DFT code, with a search for lower electronic states, 3 runs (76 to 83 atoms): 46 to 607 s each on 16 vCPUs (AMD EPYC, Intel Xeon).", "r²SCAN+rVV10 single point on a slab in our DFT code, with a search for lower electronic states, 2 runs (76 to 83 atoms): 191 to 208 s each on 16 vCPUs (AMD EPYC).", "optB88-vdW single point on a slab in our DFT code, with a search for lower electronic states, 2 runs (76 to 83 atoms): 71 to 307 s each on 16 vCPUs (AMD EPYC, Intel Xeon).", "RPBE single point on a slab in our DFT code, with a search for lower electronic states, 2 runs (76 to 83 atoms): 66 to 78 s each on 16 vCPUs (AMD EPYC).", "searches for saddles and their ends with a learned potential, and not DFT (83 atoms): 11 s on one shared H100.", "rev-vdW-DF2 force constants of an adsorbate by finite differences in our DFT code, 2 runs (83 atoms): 576 to 1,826 s each on 16 vCPUs (Intel Xeon)."]}